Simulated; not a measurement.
{"formula": "Ag2BeGeO4", "space_group": "I-4", "property": "dielectric response", "method": {"name": "r²SCAN perturbation theory, at 0 K", "program": "dft", "known_error": "In our tests against measurements, in r²SCAN, electronic permittivities under 5, in transition metals' compounds, were typically 10% off (4 crystals), and static ones under 20 were 4% off (85, mostly measured at room temperature)."}, "notes": ["In our tests on crystals that have gaps under 1.5 eV and no Pb or Bi, the electronic permittivity was up to 40% off.", "The indices and the reflectance, at normal incidence, hold well below the gap and above the vibrations, and the polarisability is by Clausius and Mossotti's relation. A single permittivity is a mean over directions, and the single index and the reflectance follow from the mean electronic permittivity. The principal indices are listed lowest first, and the birefringence is their spread.", "Tensors have x along a and y in the plane of a and b, and a Born tensor is that of the atom at its site's listed position, with a row for each direction of the field. An element's sites are numbered in the structure's order.", "The listed frequencies are harmonic, at Γ and transverse, with each degenerate set given once. Stability away from Γ wasn't calculated.", "The static permittivity is for a cell that keeps its shape, so it leaves out any part from a piezoelectric strain.", "The remaining notes are on the crystal's structure and ground state.", "r²SCAN puts Cu's and Ag's filled d levels too high, so such a compound's gap is typically 0.8 to 1.5 eV too narrow, and can close."], "caution": "Some of these results are doubtful; see the notes after them.", "structure": {"cell": {"a": 4.955, "c": 7.67}, "sites": [["Ag", "2a", 0, 0, 0], ["Ag", "2c", 0, 0.5, 0.25], ["Be", "2b", 0, 0, 0.5], ["Ge", "2d", 0, 0.5, 0.75], ["O", "8g", 0.134, 0.2408, 0.6194]], "relaxed_in": "r²SCAN", "starting_structure": "a calculated one from the Alexandria database"}, "values": {"static_permittivity": 10.4, "electronic_permittivity": 4.34, "ionic_permittivity": 6.06, "refractive_index": 2.08, "principal_refractive_indices": [2.058, 2.094, 2.094], "birefringence": 0.036, "reflectance_below_the_gap": 0.123, "electronic_polarisability_Å3_per_formula_unit": 11.8, "static_permittivity_tensor": [[9.48, 0, 0], [0, 9.48, 0], [0, 0, 12.2]], "electronic_permittivity_tensor": [[4.38, 0, 0], [0, 4.38, 0], [0, 0, 4.24]], "born_charges_e": [{"site": "Ag1", "mean": 1.33, "tensor": [[1.4, 0.08, 0], [-0.08, 1.4, 0], [0, 0, 1.2]]}, {"site": "Ag2", "mean": 1.36, "tensor": [[1.46, 0.07, 0], [-0.07, 1.46, 0], [0, 0, 1.15]]}, {"site": "Be", "mean": 2.09, "tensor": [[2.1, -0.13, 0], [0.13, 2.1, 0], [0, 0, 2.06]]}, {"site": "Ge", "mean": 3.37, "tensor": [[3.39, -0.31, 0], [0.31, 3.39, 0], [0, 0, 3.33]]}, {"site": "O", "mean": -2.04, "tensor": [[-1.89, 0.13, 0.07], [-0.01, -2.29, -0.41], [0.03, -0.37, -1.93]]}], "infrared_active_frequencies_cm-1": [65, 68, 87, 145, 238, 324, 382, 433, 609, 642, 753, 763], "permittivity_that_each_adds": [0.1, 0.09, 1.4, 1.18, 0.29, 0.82, 0.93, 0.01, 0.07, 0.41, 0.28, 0.5], "other_optical_frequencies_cm-1": [340, 424, 809], "highest_polar_longitudinal_frequency_cm-1": 849}, "ground_state": {"method": "r²SCAN", "program": "dft", "energy_above_hull_meV_per_atom": 19, "magnetic_order": "none"}, "notes_on_the_results": {"notes": ["The least direct gap is only 1.32 eV in r²SCAN, whose gaps are usually too narrow, so the electronic permittivity and the figures that follow from it may be too large. In our tests r²SCAN's ε∞ was 7% above measurement in GaAs, but 29% in Cu₂O, whose band edge has d states.", "Of the 6.06 that the ions add to the mean permittivity, 1.40 comes from the vibration at 87 cm⁻¹ (kinetic energy 45% Ag, 28% Ge and 24% O), 1.18 from that at 145 cm⁻¹ (40% Ag, 35% Ge and 22% O) and 0.93 from that at 382 cm⁻¹ (66% O and 25% Ge). The polar vibrations' mean frequency, weighted by what each adds and taken over inverse squares, is 145 cm⁻¹. That leaves out those under 68 cm⁻¹, which together add only 0.10.", "The lowest optical vibration's kinetic energy is 88% Ag and 11% O, and the highest one's 100% O."]}, "run_times": {"this_property": ["r²SCAN DFPT Γ-point phonons, permittivity and Born charges with their ground state (8 atoms, 245 k-points, further k-points of its own for the field's response): 74 s on 4 vCPUs (AMD EPYC 9R45)."]}}